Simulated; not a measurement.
{"formula": "YCrBr6", "space_group": "C2", "property": "magnetic ordering temperature, exchange couplings and magnons", "method": {"name": "r²SCAN+U+rVV10 (U = 1 eV on Cr) fit to collinear orders' energies, with a classical Monte Carlo", "program": "The DFT code and UppASD 6.0.2", "known_error": "On oxides and fluorides with a U it was mostly too low, and came within a quarter of the measured ordering temperature for 7 of 9 in our first test but only 1 of 11 in a second, where it gave 0.1 to 2 times the measured one, and it was far too high for a ferromagnetic iodide."}, "notes": ["These values belong to the calculated collinear order, which may well not be the real one, and another order would have others.", "The couplings are from the energies of collinear orders, with the relaxed crystal held. 16 runs were made, in cells of up to 32 atoms. The k-meshes have 10 to 24 points.", "The Curie–Weiss temperature is much rougher than an ordering temperature, and can have the wrong sign where couplings compete.", "A coupling's neighbours are the number of such pairs that an atom of its first site has, on average.", "With the same couplings, quantum spins S would have mean-field and Curie–Weiss temperatures (S + 1)/S times as large as these classical ones.", "With a U the couplings and magnons may still be too strong. Classical spins order too low, which can hide that in the temperature.", "The remaining notes are on the crystal's structure and ground state.", "In our tests on five chlorides and bromides, the gap in r²SCAN with a U was up to 1.5 eV too narrow.", "r²SCAN+U+rVV10 can choose the wrong magnetic order, or give one to a crystal that really has none."], "caution": "The crystal's structure or ground state is in some doubt; see the notes after the results.", "structure": {"cell": {"a": 6.716, "b": 11.621, "c": 6.613, "beta": 109.57}, "sites": [["Y", "2a", 0, 0, 0], ["Cr", "2a", 0, 0.3326, 0], ["Br", "4c", 0.2266, 0.3319, 0.763], ["Br", "4c", 0.2297, 0.1809, 0.2448], ["Br", "4c", 0.2309, 0.4848, 0.2418]], "relaxed_in": "r²SCAN+U+rVV10 (U = 1 eV on Cr)", "starting_structure": "a calculated one from the Open Quantum Materials Database"}, "values": {"curie_temperature_K": 3.0, "mean_field_temperature_K": 5.0, "curie_weiss_temperature_K": 5.0, "model_keeps_the_order": true, "magnon_bandwidth_meV": null, "mean_spins_with_what_they_induce_μB": {"Cr": 3.0}, "chief_couplings": [{"pair": "Cr–Cr", "distance_Å": 6.61, "neighbours": 2, "J_meV": 0.14}, {"pair": "Cr–Cr", "distance_Å": 6.71, "neighbours": 4, "J_meV": 0.21}, {"pair": "Cr–Cr", "distance_Å": 6.71, "neighbours": 2, "J_meV": 0.17}, {"pair": "Cr–Cr", "distance_Å": 7.69, "neighbours": 2, "J_meV": -0.12}, {"pair": "Cr–Cr", "distance_Å": 8.6, "neighbours": 4, "J_meV": 0.01}]}, "ground_state": {"method": "r²SCAN+U+rVV10", "program": "dft", "energy_above_hull_meV_per_atom": 22, "magnetic_order": "ferromagnetic", "kind_of_order_is_decided_in_this_method": false}, "notes_on_the_results": {"notes": ["They are fitted to E = −Σ J e·e over pairs of unit vectors, so a positive J favours parallel spins. There are 5 couplings, out to 8.6 Å, which take in those of longer bonds. The fit misses the energies by 0.00 meV per spin, where those energies span 1.1 meV per spin.", "All of one atom's couplings add up to: Cr +1.29 meV.", "Cooled in UppASD, the model ends in a spiral with a period of about 45 Å, under 0.01 meV per spin below this order. That gain is only 0.5% of the cooled state's energy. In that state the Cr–Cr pairs at 6.61 Å that are parallel in this order have a mean cosine of +0.77, and the Cr–Cr pairs at 7.69 Å that are parallel in this order have a mean cosine of +0.50. That is so near to this order that it counts as the same.", "Since this order isn't stable in the model, it has no magnons.", "The remaining notes are on the crystal's structure and ground state.", "The magnetic order is undecided, since the lowest states are too close to rank with confidence.", "The gap depends on the order: in r²SCAN+U+rVV10 and on the same k-points, another state, with opposed spins and no net moment, has a gap that is 0.20 eV wider."]}, "run_times": {"this_property": ["r²SCAN+U+rVV10 single point, 14 runs (spin-polarised): from 11 s (16 atoms, 24 k-points) to 42 s (32 atoms, 10 k-points) on 16 vCPUs, summing to 5.5 min.", "r²SCAN+U+rVV10 single point, 2 runs (16 atoms, 18 k-points, spin-polarised): 30 to 38 s each on 4 vCPUs (Intel Xeon).", "UppASD, classical Heisenberg Monte Carlo temperature scan with the model's ground state (1 spin and 7 couplings per cell, supercells of some thousands of spins): 2.1 min on 16 vCPUs (Intel Xeon).", "Together these used 2.1 vCPU-hours."]}}